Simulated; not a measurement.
{"formula": "Rb3K3FeBr8", "space_group": "C2/m", "property": "magnetic ordering temperature, exchange couplings and magnons", "method": {"name": "r²SCAN+U+rVV10 (U = 2.5 eV on Fe) fit to collinear orders' energies, with a classical Monte Carlo", "program": "The DFT code and UppASD 6.0.2", "known_error": "On oxides and fluorides with a U it was mostly too low, and came within a quarter of the measured ordering temperature for 7 of 9 in our first test but only 1 of 11 in a second, where it gave 0.1 to 2 times the measured one, and it was far too high for a ferromagnetic iodide."}, "notes": ["These values belong to the calculated collinear order, which may well not be the real one, and another order would have others.", "The couplings are from the energies of collinear orders, with the relaxed crystal held. 10 runs were made, in cells of up to 30 atoms. The k-meshes have 8 to 15 points.", "The Curie–Weiss temperature is much rougher than an ordering temperature, and can have the wrong sign where couplings compete.", "With the same couplings, quantum spins S would have mean-field and Curie–Weiss temperatures (S + 1)/S times as large as these classical ones.", "With a U the couplings and magnons may still be too strong. Classical spins order too low, which can hide that in the temperature.", "The remaining notes are on the crystal's structure and ground state.", "In our tests on five chlorides and bromides, the gap in r²SCAN with a U was up to 1.5 eV too narrow.", "r²SCAN+U+rVV10 can choose the wrong magnetic order, or give one to a crystal that really has none.", "With a U, an order of the d orbitals can distort a crystal far more than it really does."], "caution": "Some of these results are doubtful; see the notes after them.", "structure": {"cell": {"a": 15.93, "b": 9.209, "c": 9.401, "beta": 124.27}, "sites": [["Rb", "2a", 0, 0, 0], ["Rb", "4e", 0.25, 0.25, 0], ["K", "2d", 0, 0.5, 0.5], ["K", "4f", 0.25, 0.25, 0.5], ["Fe", "2c", 0, 0, 0.5], ["Br", "4i", 0.2074, 0, 0.7004], ["Br", "4i", 0.2547, 0, 0.2639], ["Br", "8j", 0.0034, 0.2083, 0.3026]], "relaxed_in": "r²SCAN+U+rVV10 (U = 2.5 eV on Fe)", "starting_structure": "a calculated one from the Alexandria database"}, "values": {"curie_temperature_K": null}, "ground_state": {"method": "r²SCAN+U+rVV10", "program": "dft", "energy_above_hull_meV_per_atom": 39, "magnetic_order": "ferromagnetic", "kind_of_order_is_decided_in_this_method": false}, "notes_on_the_results": {"notes": ["The fit is too poor for any of the figures below to be given as a value. Such a misfit comes from couplings of more than two spins, from orbitals that are filled differently in different orders, or from longer couplings than could be fitted.", "They are fitted to E = −Σ J e·e over pairs of unit vectors, so a positive J favours parallel spins. There are 3 couplings, out to 9.4 Å, which take in those of longer bonds. Of the couplings, 1 is too small to tell from none, and taken as none. The fit misses the energies by 0.02 meV per spin, where those energies span 0.14 meV per spin. The spins are Fe 4.0 μB, by the orders' net moments.", "The chief couplings in meV, each with the first atom's number of such neighbours: Fe–Fe −0.03 (6 at 9.20 Å).", "All of one atom's couplings add up to: Fe −0.16 meV.", "Cooled in UppASD, the model ends in a spiral or canted state, 0.12 meV per spin below this order. In that state the Fe–Fe pairs at 9.20 Å that are parallel in this order have a mean cosine of −0.50.", "In a classical Monte Carlo (UppASD) the cooled state orders at 0.10 K, against 0.31 K in mean field. That state isn't the collinear order that was calculated. In one direction its order has next to no stiffness, since its layers or chains are hardly coupled or since couplings cancel, and a lone layer or chain of such spins never quite orders. So the Monte Carlo's figure is only an estimate: the temperature at which the order spreads across the finite sample that was simulated, or across one of its layers. Whether and where the real crystal orders would depend on its anisotropy and on quantum fluctuations, which are left out. The Curie–Weiss temperature is −0.61 K for these classical spins.", "The remaining notes are on the crystal's structure and ground state.", "The crystal's structure is within 0.1 Å of space group R-3m.", "The crystal's relaxation began in space group R-3m with 15 atoms in the primitive cell, and didn't keep that symmetry.", "The magnetic order is undecided, since the lowest states are too close to rank with confidence. The spins lie 9.2 Å or more apart and hardly couple, so they would be paramagnetic at all but the lowest temperatures."]}, "run_times": {"this_property": ["r²SCAN+U+rVV10 single point, 10 runs (30 atoms, spin-polarised): from 14 s (15 k-points) to 1.7 min (12 k-points) on 16 vCPUs (Intel Xeon), summing to 4.7 min.", "UppASD, classical Heisenberg Monte Carlo temperature scan with the model's ground state (1 spin and 3 couplings per cell, supercells of some thousands of spins): 54 s on 16 vCPUs (AMD EPYC).", "Together these used 89 vCPU-minutes."]}}